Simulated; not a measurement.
{"formula": "InBr3", "space_group": "R-3", "property": "one free layer's structure and bands, and the energy to peel it off the crystal", "method": {"name": "r²SCAN+rVV10, with HSE06 for the gap that is marked so", "program": "dft", "known_error": "In our tests its exfoliation energies lay within the wide scatter of measurements for three crystals and 35% under the one measurement for a fourth, the gaps of 11 monolayers were on average a fifth narrower than tunnelling spectra give on a substrate (which itself narrows them), and the ionisation energies of three dichalcogenides were within 0.15 eV of the usual values on a substrate, so that with the narrow gaps their affinities came out 0.4 to 0.6 eV too large, while wide-gap BN's ionisation energy was 1.5 eV too small. Those tests were all without HSE06."}, "notes": ["The layer's values leave out spin–orbit coupling.", "The shortest contact between the crystal's layers is Br–Br.", "The layer was relaxed with about 14 Å of vacuum between its images, keeping its symmetry, and wasn't tested for distortions or unstable vibrations. Its cell is converged to about 0.3% by its stress, with any steps made between relaxations in fixed cells.", "The space group and the ground state are the bulk crystal's, as are the sizes of the errors in the later notes, though their warnings about the method hold for the layer too.", "The remaining notes are on the crystal's structure and ground state.", "The gap of a halide in r²SCAN+rVV10 is typically 25 to 35% too narrow, by our tests."], "caution": "Some of these results are doubtful; see the notes after them.", "values": {"exfoliation_energy_meV_per_Å2": 11.7, "exfoliation_energy_meV_per_atom": 57, "layer_band_gap_eV": 3.6, "layer_gap_is_direct": null, "layer_least_direct_gap_eV": 3.63, "layer_least_direct_gap_at": "Γ", "layer_band_gap_hse06_eV": 4.22, "layer_ionisation_energy_eV": 7.63, "layer_electron_affinity_eV": 4.04, "layer_magnetic_order": "none", "layer_thickness_between_outermost_nuclei_Å": 3.11, "layer_strain_when_freed_percent": 0.2, "layer_spacing_in_the_crystal_Å": 6.3, "shortest_contact_between_layers_Å": 3.89}, "structure": {"free_layer": {"layer_group_in_its_standard_setting": "p-31m", "cell": {"a": 6.737, "b": 6.737, "gamma": 120.0}, "columns": ["element", "x", "y", "height_Å"], "atoms": [["In", 0.3333, 0.6667, 0.0], ["In", 0.6667, 0.3333, 0.0], ["Br", 0.0, 0.3486, -1.553], ["Br", 0.3486, 0.0, -1.553], ["Br", 0.6514, 0.6514, -1.553], ["Br", 0.0, 0.6514, 1.553], ["Br", 0.3486, 0.3486, 1.553], ["Br", 0.6514, 0.0, 1.553]], "relaxed_in": "r²SCAN+rVV10"}, "bulk_crystal": {"cell": {"a": 6.721, "c": 18.9}, "sites": [["In", "6c", 0, 0, 0.1662], ["Br", "18f", 0.0011, 0.3467, 0.418]], "relaxed_in": "r²SCAN+rVV10", "starting_structure": "a calculated one from the Open Quantum Materials Database"}}, "ground_state": {"method": "r²SCAN+rVV10", "program": "dft", "energy_above_hull_meV_per_atom": 0, "magnetic_order": "none"}, "notes_on_the_results": {"notes": ["The layer's gap comes out indirect, with its valence top at a point 0.4 of the way from Γ to K and its conduction bottom at M, but by under 0.1 eV, too little for the method to settle.", "In HSE06, by the DFT code, at the same positions and without spin–orbit coupling, the layer's gap is 4.22 eV, direct or nearly so. The crystal's gap in HSE06 is 3.81 eV."]}, "run_times": {"this_property": ["r²SCAN+rVV10 single point, 8 runs (8 atoms): from 8 s to 17 s (both of those: 80 k-points) on 4 vCPUs (Intel Xeon), summing to 1.7 min.", "r²SCAN+rVV10 relaxation in a fixed cell, 3 runs (8 atoms, 16 k-points, cell with vacuum): from 12 s to 19 s (both of those: 4 steps) on 4 vCPUs (Intel Xeon), summing to 47 s.", "r²SCAN+rVV10 single point with band energies, 3 runs (8 atoms, 16 k-points, cell with vacuum): from 6 s (bands at 62 k-points) to 11 s (bands at 28 k-points) on 16 vCPUs, summing to 26 s.", "HSE06 single point with band energies, 2 runs (8 atoms): 14 s (25 k-points, bands at 5 k-points) and 25 s (12 k-points, bands at 4 k-points, cell with vacuum) on 16 vCPUs (Intel Xeon).", "Together these used 27 vCPU-minutes."]}}